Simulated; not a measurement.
{"formula": "Rb2ZrF6", "space_group": "P-3m1", "property": "relaxed structure and ground state", "method": {"name": "optB88-vdW", "program": "VASP 6.6.1", "in_general": "The crystal is relaxed with density functional theory in VASP, a plane-wave PAW code, using optB88-vdW, a nonlocal van der Waals functional, with spin. DFT starts from a learned potential's guess (PET-MAD or PET-OMat) where that lies near the starting structure, and from the starting structure too where the guess goes far. A few collinear magnetic orders are tried wherever a moment survives, and the relaxation keeps the starting symmetry unless such an order lowers it. All this is at 0 K, for perfectly ordered crystals, without zero-point energy, spin–orbit coupling or a Hubbard U. VASP gives the energies, forces and stresses, and our own optimiser moves the atoms and the cell, with the stress corrected for the finite cutoff."}, "values": {"volume_Å3_per_atom": 17.18, "density_g_per_cm3": 4.04, "formation_energy_eV_per_atom": -3.63, "band_gap_eV": 6.88, "least_direct_gap_eV": 6.88, "magnetic_order": "none"}, "structure": {"cell": {"a": 6.12, "c": 4.766}, "sites": [["Rb", "2d", "1/3", "2/3", 0.2988], ["Zr", "1a", 0, 0, 0], ["F", "6i", 0.1602, 0.8398, 0.768]], "relaxed_in": "optB88-vdW", "starting_structure": "a measured one from the Crystallography Open Database", "before_relaxation": {"space_group": "P-3m1", "cell": {"a": 6.16, "c": 4.82}, "sites": [["Rb", "2d", "1/3", "2/3", 0.309], ["Zr", "1a", 0, 0, 0], ["F", "6i", 0.167, 0.833, 0.794]]}}, "measured": ["Measured at an unlisted temperature: a = 6.160 Å and c = 4.820 Å (Bode and Teufer, Zeitschrift für anorganische und allgemeine Chemie 283, 18, 1956; COD 1534286). The relaxed volume is 2.4% smaller. In the measured cell, the relaxed fractional coordinates put every atom within 0.15 Å of its measured place."], "notes_on_the_results": {"notes": ["Relaxed Rb₂ZrF₆: space group P-3m1, 9 atoms in the primitive cell, 17.18 Å³ per atom, 4.04 g/cm³", "Neighbours: Rb has 12 F (3 at 2.89, 6 at 3.08 and 3 at 3.13 Å) [RbF₁₂ anticuboctahedron]. Zr has 6 F at 2.03 Å [ZrF₆ octahedron, angles 87 to 93°]. F has 1 Zr at 2.03 Å and 4 Rb (1 at 2.89, 2 at 3.08 and 1 at 3.13 Å). The shortest Rb–Zr distance is 3.81 Å.", "Formation energy: −3.630 eV per atom, from bcc Rb (space group Im-3m), hcp Zr (space group P6_3/mmc) and F₂ molecules.", "Magnetism: no moments survive from a start with parallel spins.", "Band gap (optB88-vdW): 6.88 eV, direct, at Γ. The valence bands are as high at a point near k = (0, 0.27, 0.33), to within 0.01 eV. Here k is in the reciprocal axes of the conventional cell."]}, "run_times": {"this_calculation": ["VASP, optB88-vdW single point, 2 runs (9 atoms): 59 s (36 k-points, spin-polarised, light settings) and 73 s (175 k-points) on 16 vCPUs (AMD EPYC).", "The learned potential PET-OMat, finite-difference Hessian to precondition DFT's relaxation (9 atoms): 8 s on 4 vCPUs (AMD EPYC).", "VASP, optB88-vdW relaxation (9 atoms, 36 k-points, 3 steps): 1.7 min on 16 vCPUs (AMD EPYC).", "VASP, optB88-vdW single point with band energies (9 atoms, 80 k-points, bands at 84 k-points): 95 s on 16 vCPUs (Intel Xeon).", "Together these used 89 vCPU-minutes."]}}